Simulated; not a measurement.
{"formula": "YW2MoO8", "space_group": "P2/c", "property": "effective masses", "method": {"name": "r²SCAN+U without spin–orbit coupling or phonons, as the bare bands' conductivity masses, averaged over each edge's carriers at 300 K", "program": "The DFT code and BoltzTraP2 26.3.1"}, "notes": ["A carrier's mass is the harmonic mean over directions.", "The distance to the next band is the least at one k-point, among the states within 0.1 eV of the edge.", "Spin–orbit coupling on its heavy atoms can change the masses markedly.", "The moments are held in their order, which a real crystal may have lost at 300 K. Another order, even of nearly the same energy, can halve or double a heavy mass.", "Values are capped at 50 mₑ. A heavier mass is only rough, and the interpolation's noise can make it far too light.", "These masses can depend strongly on the U, and with the same U two codes differed by a quarter in one of our tests. Real carriers in such a crystal may hop as small polarons, which are left out.", "The remaining notes are on the crystal's structure and ground state.", "The gap in r²SCAN+U may be too narrow, but a U on Mo or W can also open a gap in a crystal that is really a metal.", "The magnetic orders were compared without spin–orbit coupling, which is strong on W, and can change which is lowest.", "r²SCAN+U can choose the wrong magnetic order, or give one to a crystal that really has none."], "caution": "Some of these results are doubtful; see the notes after them.", "values": {"electron_mass_mₑ": 4.8, "electron_masses_by_direction_mₑ": {"along b": 2.7, "at 27° from [101]": 4.3, "at 14° from [10−1]": "over 50"}, "electron_density_of_states_mass_mₑ": 5.6, "effective_density_of_conduction_states_at_300_K_per_cm3": 3.3e+20, "distance_to_the_next_conduction_band_of_its_spin_eV": 0.0, "hole_mass_mₑ": 12, "hole_masses_by_direction_mₑ": {"at 22° from [10−1]": 6.7, "at 20° from [101]": 13, "along b": 40}, "hole_density_of_states_mass_mₑ": 12, "effective_density_of_valence_states_at_300_K_per_cm3": 1.1e+21, "distance_to_the_next_valence_band_of_its_spin_eV": 0.0}, "structure": {"cell": {"a": 5.288, "b": 5.681, "c": 10.953, "beta": 116.24}, "sites": [["Y", "2e", 0, 0.1771, 0.25], ["W", "4g", 0.2418, 0.3391, 0.9959], ["Mo", "2f", 0.5, 0.834, 0.25], ["O", "4g", 0.1699, 0.3991, 0.6131], ["O", "4g", 0.2487, 0.1208, 0.1239], ["O", "4g", 0.271, 0.1363, 0.8631], ["O", "4g", 0.3282, 0.3861, 0.4073]], "relaxed_in": "r²SCAN+U (U = 3 eV on W and 2.7 eV on Mo)", "starting_structure": "a calculated one from the Materials Project"}, "ground_state": {"method": "r²SCAN+U", "program": "dft", "energy_above_hull_meV_per_atom": 63, "magnetic_order": "antiferromagnetic", "kind_of_order_is_decided_in_this_method": false}, "notes_on_the_results": {"notes": ["Electrons: 2.66 mₑ along b, 4.31 at 27° from [101] and 76 at 14° from [10−1], with a harmonic mean of 4.82. Their density-of-states mass, with all bands and valleys, is 5.62 mₑ. At the edge's own wavevector, the next band of its spin lies 0.22 eV higher. Among the states within 0.1 eV of the edge, that vertical distance falls to zero.", "The magnetic cell is twice as large as the crystal's primitive cell. That folds the bands, so the next band can be the same one, brought from another wavevector.", "The remaining notes are on the crystal's structure and ground state.", "Learned potentials relaxed some other structures of this formula and put them higher, and DFT didn't calculate them, so one may still be lower.", "A U works against bonds between atoms of Mo or W, and favours moments in their place. In this crystal, atoms of Mo or W have moments, and their polyhedra share edges or faces. Not all such neighbours really bond. But if these do, their moments, their couplings and the gap may be false, and a form with shorter bonds may be more stable. An oxide may also seem much more stable than it is: of 36 with such moments, the U lowered the energy above the hull in 28, and by over 100 meV per atom in 11."], "on_the_method": {"known_error": "We have no test on magnets or on bands as narrow as its electrons' and holes', whose masses depend strongly on the functional and the U, and whose real carriers often hop as small polarons."}}, "run_times": {"this_property": ["r²SCAN+U single point with band energies, 6 runs (48 atoms, 64 k-points, spin-polarised): from 40 s (bands at 2 k-points) to 5.2 min (bands at 320 k-points) on 16 vCPUs (AMD EPYC), summing to 17 min.", "BoltzTraP2, band interpolation and Boltzmann transport (48 atoms, 20 bands, 286 irreducible k-points): 10 s on 4 vCPUs (AMD EPYC).", "Together these used 4.5 vCPU-hours."]}}